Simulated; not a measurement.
{"material": "amorphous Al₆₀La₂₄Ca₁₆ oxide", "nominal_atomic_percent": {"Al": 24.79, "Ca": 6.61, "La": 9.92, "O": 58.68}, "how_its_cells_were_made": "The learned potential PET-MAD-S 1.6 cooled 6 melts of about 101 atoms (starting temperature 3200 to 3900 K) at 70 to 86 K/ps, with its pressure corrected to DFT's, to 45% of their starting temperature, and then to 300 K in a few ps. VASP, in r²SCAN+rVV10 without spin, then relaxed each glass's atoms and volume at 0 K. Springs kept the hot anions from pairing. So fast a quench leaves more disorder than a real glass has, and the composition may really crystallise or unmix.", "cells": 6, "density": {"method": "The volume that VASP's r²SCAN+rVV10 gave after the learned potential's quench.", "known_error": "It was 4% from the measured density (root mean square) in 45 oxide glasses and dense films.", "g_per_cm3": 3.96}, "thermal_conductivity": {"method": "Calculated by the harmonic theory of Allen and Feldman, in r²SCAN+rVV10 without spin, by our plane-wave PAW DFT code. That relaxed each cell's atoms again at its volume, to 0.003 eV/Å, and found its force constants by perturbation theory, at 500 eV and Γ. They were interpolated to 4×4×4 wavevectors, with the long-ranged forces of the Born charges. A mode's diffusivity sums its couplings to the others by the heat flux, and we gave that sum's delta function a Gaussian's standard deviation of 1.1 to 1.2 meV, which is four spacings of the lower half of the modes. The modes have Bose–Einstein statistics, and the structure is frozen at every temperature. Anharmonicity, the long free paths of sound waves, any electrons' heat and a film's interfaces are left out.", "known_error": "It usually reads low, and it failed its check on films. For about 55 bulk oxide glasses at room temperature, it gave a median 0.8 of the measured value, and 0.65 to 1.1 for eight in ten. About a quarter of those were measured as diffusivities, which we multiplied by our own heat capacities. For 19 oxide and nitride films the median was 0.8 too, but that range was 0.5 to 1.6, and it predicted the changes between one laboratory's films no better than assuming none. In–Zn and In–Ga–Zn oxides read 0.45 to 0.75, and no oxide of Hf or Zr could be checked. Other temperatures are nearly unchecked, and the cold values can be much lower still, as Si₃N₄'s was at 100 K.", "numerical_tests": "In tests on three to fourteen oxide cells each, other k-points, a higher cutoff or HSE06 moved the value at 300 K by under 2%. Twice the atoms moved Al₂O₃'s by 2%, and SiO₂'s by −1 ± 8%. VASP's force constants, with our own sum, agreed within 3% in two cells.", "cautions": ["Some of these results are doubtful; see the notes after them."], "at_300_k_w_per_m_k": 0.885, "its_standard_error_over_the_cells": 0.02, "by_cell_at_300_k_w_per_m_k": {"1": 0.874, "2": 0.937, "3": 0.925, "4": 0.876, "5": 0.856, "6": 0.843}, "thermal_diffusivity_at_300_k_mm2_per_s": 0.407, "by_temperature_w_per_m_k": {"100 K": 0.425, "150 K": 0.605, "200 K": 0.732, "250 K": 0.821, "300 K": 0.885, "400 K": 0.966, "500 K": 1.01, "600 K": 1.04}, "notes_on_the_results": {"cautions": ["In cell 6, some interpolated modes away from Γ are imaginary, and are left out."]}}, "minimum_thermal_conductivity": {"method": "Cahill and Pohl's formula, for comparison, with the speeds of sound from Voigt's averages of VASP's r²SCAN+rVV10 elastic constants. For those a learned potential proposed how the ions follow a strain.", "known_error": "For about 75 oxides and nitrides, the value at 300 K was a median 1.0 times the measured one, and 0.7 to 1.6 for eight in ten. Such cells' Young's moduli average about a fifth under the measured ones, so the speeds are probably a tenth low.", "longitudinal_and_transverse_speeds_km_per_s": [5.55, 2.87], "at_300_k_w_per_m_k": 0.97, "at_high_temperature_w_per_m_k": 1.1}, "thermodynamics": {"method": "Our harmonic sums over the same r²SCAN+rVV10 modes of our DFT code, at constant volume.", "known_error": "They weren't checked against measurements. They leave out anharmonicity, expansion, the glass transition and the configurational entropy.", "heat_capacity_j_per_g_k": {"100 K": 0.218, "150 K": 0.332, "200 K": 0.423, "250 K": 0.494, "300 K": 0.549, "400 K": 0.622, "500 K": 0.666, "600 K": 0.693}, "vibrational_entropy_at_300_k_j_per_k_and_mole_of_atoms": 18.2, "zero_point_energy_mev_per_atom": 76.3}, "vibrations": {"method": "Our sums over the same harmonic r²SCAN+rVV10 modes and Allen–Feldman diffusivities of our DFT code, with the cells pooled. A participation ratio is 1 where all atoms share a mode's energy equally.", "known_error": "They weren't checked against measurements. In four cells of various glasses, VASP's wavenumbers agreed within about 5 cm⁻¹ (root mean square). So small a cell describes the lowest band poorly, and overstates a localised mode's participation ratio.", "columns": ["per cent of the modes", "their mean diffusivity in mm²/s", "per cent of the conductivity at 300 K", "their mean participation ratio at Γ", "per cent of the infrared intensity at Γ, by the Born charges of every cell"], "by_wavenumber_per_cm": {"0 to 100": [7.8, 0.629, 16.7, 0.18, 1.3], "100 to 200": [16.6, 0.468, 25.5, 0.35, 6.6], "200 to 300": [16.5, 0.423, 21.3, 0.45, 10.5], "300 to 400": [14.7, 0.413, 16.6, 0.44, 14.7], "400 to 500": [11.0, 0.381, 10.0, 0.41, 10.8], "500 to 600": [7.5, 0.232, 3.5, 0.28, 7.3], "600 to 700": [7.8, 0.191, 2.4, 0.25, 13.2], "700 to 800": [8.9, 0.197, 2.3, 0.19, 19.8], "800 to 900": [6.8, 0.202, 1.4, 0.14, 11.7], "900 to 1000": [2.3, 0.128, 0.2, 0.05, 3.9], "1000 to 1100": [0.1, 0.012, 0.0, 0.02, 0.1]}}, "dielectric_response": {"method": "Perturbation theory in r²SCAN+rVV10 by our DFT code, on a shifted 2×2×2 mesh, with the ions' part from the harmonic modes at Γ. One soft mode can dominate that part in a cell, so these are medians over every cell.", "known_error": "These weren't themselves checked against measurements. In 356 oxide cells both constants were a median 2% above those of a method in VASP, whose static constant erred by about 25% against measured oxides. That one was 1.6 to 1.8 times too high for five of nine films with much La or Zr, and only 0.4 to 0.6 of the four highest measured constants, those of Nb₂O₅, SrTa₂O₆, LaLuO₃ and a bismuth borate.", "electronic_dielectric_constant": 3.16, "static_dielectric_constant": 13.0, "mean_born_charges_e": {"Al": 2.6, "Ca": 2.4, "La": 3.89, "O": -2.02}}, "run_times": ["r²SCAN+rVV10 relaxation, perturbation theory with a field and Allen–Feldman sums in our DFT code, 6 runs (97 to 104 atoms): 369 to 562 s each on 16 vCPUs (AMD EPYC)."]}